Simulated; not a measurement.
{"material": "Sn(100) on Zr-ended SrZrO₃(101) (orthorhombic perovskite structure)", "family": "metal films on oxides and halides", "design": {"metal": "Sn(100)", "substrate": "SrZrO3(101):Zr"}, "interface": "Sn(100) on Zr-ended SrZrO₃(101) (orthorhombic perovskite structure)", "metal_structure": "β-tin", "model": "A clean film on a clean face, at 0 K. It is strained to a common cell with at least six of its atoms to a layer, and never to a smaller one or a multiple of that, even where the two lattices match, so it usually meets the face at many different sites. The work of adhesion is the work to part them, or twice the metal's surface energy if that is less. The contact angle follows from it by the Young–Dupré equation.", "method": "r²SCAN+rVV10 with PAW at 450 eV, in the DFT code. The learned potential PET-MAD searched for the face's reconstruction and the film's placing, and DFT relaxed the lowest that it found, with the ceramic's lower half held and the film's outer layers rigid. There is no dipole correction. Each material's crystal and surface energy, and an insulator's band edges, were calculated once beforehand, and aren't among this design's timed runs.", "check_against_measurements": {"summary": "The work of adhesion was compared with published wetting, mostly read at second hand (Harding 1970, Ogino 1973, Li 1992, Gladkikh 2015, and others). Nearly all is of liquid drops, whose works were divided by 0.78, the median ratio of the liquids' measured tensions to the calculated surface energies. On 46 pairs, changes were 0.73 J/m² off, against 0.84 for predicting none, but changes of substrate alone were no better than predicting none, and Fe, Co and Ni on silica came out about 1 J/m² too low. So the least change is supported only for a change of metal. A single contact angle, fitted to all pairs, does better, at 0.60. Pairs that reacted in the laboratory were left out, though some are allowed here, such as Ti on MgO. The angle was not scored, and the height and the barrier are unchecked. Three pairs that were found later, on Y₂O₃ and BaTiO₃, were missed by 0.4 to 0.6 J/m², and leave those figures nearly as they are. Only 16 of the listed crystals were compared, so the rest are unchecked, as are films of Sb, Bi and compounds.", "properties": {"work of adhesion": {"bar": "missed, with an error in a change of 0.73 J/m² where at most 0.45 was allowed, and 73% of signs right where 80% were needed", "least_change_taken_as_resolved": "0.8 J/m²"}}, "failed": {"a work of adhesion's change between two substrates": "an error in a change of 0.68 J/m², against a bar of 0.45 and 0.60 for predicting no change"}}, "known_limit": "The work to part is the strained film's, while the metal's surface energy is the unstrained one. The contact angle, the cap on the work of adhesion and any interface energy therefore mix the two, and may be biased where the strain changes the film's area by over 5%, as it does in this cell. The size of that bias wasn't calculated.", "warnings": ["This face's ending names its highest atoms, or an ionic crystal's highest cation, which needn't make up its whole outer plane.", "To fit the cell, the film is strained by over 7% in one direction, far more than a thick film would hold. The work to part is that strained film's, while the metal's surface energy, which sets the contact angle and caps the work of adhesion, is the unstrained one."], "caution": "Some of these results are doubtful; see the notes after them.", "work_of_adhesion_J_per_m2": 0.62, "work_to_part_J_per_m2": 0.62, "work_to_part_before_sides_relax_J_per_m2": 0.96, "work_to_part_by_PET_MAD_J_per_m2": 0.47, "given_back_as_sides_relax_J_per_m2": {"film": 0.16, "ceramic": 0.18}, "contact_angle_degrees": 87, "metal_surface_energy_J_per_m2": 0.59, "ceramic_surface_energy_mean_of_both_faces_J_per_m2": 1.44, "first_layer_above_highest_ceramic_atom_angstrom": 2.68, "first_layer_to_nearest_ceramic_atom": {"Sn–Sr": {"least_angstrom": 4.89, "mean_angstrom": 5.38, "film_atoms": 8, "film_atoms_near_the_least": 4, "near_means_within_angstrom": 0.35}, "Sn–O": {"least_angstrom": 2.23, "mean_angstrom": 3.18, "film_atoms": 8, "film_atoms_near_the_least": 2, "near_means_within_angstrom": 0.35}, "Sn–Zr": {"least_angstrom": 3.36, "mean_angstrom": 3.75, "film_atoms": 8, "film_atoms_near_the_least": 4, "near_means_within_angstrom": 0.35}}, "in_the_top_angstrom_of_a_cell_of_the_bare_face": "8 O and 4 Zr", "area_angstrom2": 67.2, "film_principal_strains": [-0.0123, -0.0817], "angle_as_laid_between_film_shortest_in_plane_bond_and_face_shortest_repeat_degrees": 30.9, "k_mesh": [3, 3, 1], "electron_barrier_with_HSE06_edges_eV": 1.66, "ceramic_HSE06_gap_on_its_mesh_eV": 5.34, "barrier_range_over_the_middle_atoms_eV": 0.53, "barrier_definition": "The bulk's HSE06 conduction edge, lined up on the electrostatic potential at the slab's middle atoms, less the slab's r²SCAN+rVV10 Fermi level. The range is the span of those atoms' line-ups. That span is between single sites of a thin, relaxed slab, and isn't the mean's error. In 173 test designs the innermost atoms alone moved the mean by at most about 0.25 eV.", "bulk_HSE06_and_r2SCAN_edges_seconds_on_16_CPUs": 61, "crystals": ["SrZrO₃ is indexed in Pnma, with a = 5.824 Å, b = 8.187 Å, c = 5.776 Å, as DFT relaxed it. It started from the Crystallography Open Database's entry 1528398, which PET-MAD relaxed first."], "registry": "Every atom of the first layer ends atop one O of the ceramic, within 0.24 Å sideways.", "structure_relaxed_by_PET_MAD": {"cell_angstrom": [[0.0, 8.187, 0.0], [-8.203, 0.0, 0.0], [0.0, 0.0, 29.598]], "elements": ["Sr", "Sr", "O", "O", "O", "O", "Sr", "Sr", "O", "O", "O", "O", "Zr", "Zr", "Zr", "Zr", "O", "O", "O", "O", "Sr", "Sr", "O", "O", "O", "O", "Sr", "Sr", "O", "O", "O", "O", "Zr", "Zr", "Zr", "Zr", "O", "O", "O", "O", "Sn", "Sn", "Sn", "Sn", "Sn", "Sn", "Sn", "Sn", "Sn", "Sn", "Sn", "Sn", "Sn", "Sn", "Sn", "Sn", "Sn", "Sn", "Sn", "Sn", "Sn", "Sn", "Sn", "Sn", "Sn", "Sn", "Sn", "Sn", "Sn", "Sn", "Sn", "Sn"], "positions_angstrom": [[-2.002, 6.142, 5.512], [-6.499, 6.141, 5.531], [-3.818, 3.743, 5.502], [-3.817, 0.35, 5.502], [-0.202, 4.5, 5.5], [-0.201, 7.784, 5.501], [-5.771, 2.047, 5.718], [-1.976, 2.047, 5.717], [-7.9, 2.047, 7.051], [-6.089, 4.44, 7.231], [-6.089, 7.843, 7.231], [-3.619, 6.141, 7.321], [-8.147, 0.014, 7.489], [-8.147, 4.08, 7.488], [-4.026, 8.182, 7.489], [-4.026, 4.1, 7.489], [-4.418, 2.047, 7.766], [-1.981, 3.769, 7.832], [-1.981, 0.325, 7.832], [-0.16, 6.141, 7.92], [-6.203, 6.142, 9.485], [-2.051, 6.142, 9.618], [-7.738, 3.833, 9.592], [-7.726, 0.268, 9.592], [-4.373, 4.354, 9.63], [-4.381, 7.931, 9.631], [-1.905, 2.054, 9.748], [-5.983, 2.054, 9.786], [-3.952, 2.051, 11.204], [-1.955, 4.147, 11.212], [-1.954, 8.145, 11.187], [-8.073, 6.147, 11.107], [-3.976, 8.158, 11.58], [-8.146, 0.003, 11.554], [-8.146, 4.103, 11.554], [-3.977, 4.136, 11.584], [-0.025, 2.053, 11.646], [-6.064, 4.044, 12.041], [-6.059, 0.081, 12.063], [-3.934, 6.146, 11.777], [-1.977, 4.134, 15.081], [-3.935, 2.103, 14.364], [-8.225, 6.17, 14.27], [-6.074, 8.237, 14.262], [-4.089, 6.208, 15.152], [-6.067, 4.137, 14.242], [-1.942, 8.26, 14.884], [-8.022, 2.109, 15.151], [-3.936, 6.352, 18.094], [-5.956, 4.288, 18.195], [-1.862, 0.187, 17.982], [-7.98, 2.23, 18.069], [-1.963, 4.183, 18.217], [-4.087, 2.132, 17.3], [-8.063, 6.194, 17.205], [-6.124, 8.219, 18.386], [-3.066, 3.084, 21.164], [-5.117, 1.038, 21.164], [-9.218, 5.131, 21.164], [-7.168, 7.178, 21.164], [-5.63, 4.62, 21.164], [-7.68, 2.573, 21.164], [-3.579, 6.666, 21.164], [-9.731, 0.526, 21.164], [-4.092, 6.155, 24.098], [-6.142, 4.108, 24.098], [-2.041, 0.014, 24.098], [-8.193, 2.061, 24.098], [-2.554, 3.596, 24.098], [-4.604, 1.549, 24.098], [-8.706, 5.643, 24.098], [-6.655, 7.69, 24.098]]}, "structure_relaxed_by_DFT": {"cell_angstrom": [[0.0, 8.187, 0.0], [-8.203, 0.0, 0.0], [0.0, 0.0, 29.598]], "elements": ["Sr", "Sr", "O", "O", "O", "O", "Sr", "Sr", "O", "O", "O", "O", "Zr", "Zr", "Zr", "Zr", "O", "O", "O", "O", "Sr", "Sr", "O", "O", "O", "O", "Sr", "Sr", "O", "O", "O", "O", "Zr", "Zr", "Zr", "Zr", "O", "O", "O", "O", "Sn", "Sn", "Sn", "Sn", "Sn", "Sn", "Sn", "Sn", "Sn", "Sn", "Sn", "Sn", "Sn", "Sn", "Sn", "Sn", "Sn", "Sn", "Sn", "Sn", "Sn", "Sn", "Sn", "Sn", "Sn", "Sn", "Sn", "Sn", "Sn", "Sn", "Sn", "Sn"], "positions_angstrom": [[-2.002, 6.142, 5.512], [-6.499, 6.141, 5.531], [-3.818, 3.743, 5.502], [-3.817, 0.35, 5.502], [-0.202, 4.5, 5.5], [-0.201, 7.784, 5.501], [-5.771, 2.047, 5.718], [-1.976, 2.047, 5.717], [-7.9, 2.047, 7.051], [-6.089, 4.44, 7.231], [-6.089, 7.843, 7.231], [-3.619, 6.141, 7.321], [-8.147, 0.014, 7.489], [-8.147, 4.08, 7.488], [-4.026, 8.182, 7.489], [-4.026, 4.1, 7.489], [-4.418, 2.047, 7.766], [-1.981, 3.769, 7.832], [-1.981, 0.325, 7.832], [-0.16, 6.141, 7.92], [-6.217, 6.141, 9.454], [-2.062, 6.146, 9.605], [-7.739, 3.819, 9.58], [-7.738, 0.286, 9.578], [-4.378, 4.388, 9.613], [-4.379, 7.898, 9.616], [-1.888, 2.053, 9.746], [-5.985, 2.053, 9.782], [-3.951, 2.053, 11.17], [-1.96, 4.154, 11.199], [-1.96, 8.145, 11.196], [-8.087, 6.151, 11.08], [-3.985, 8.155, 11.557], [-8.143, 0.003, 11.532], [-8.143, 4.11, 11.533], [-3.983, 4.139, 11.559], [-0.045, 2.056, 11.667], [-6.072, 4.045, 12.02], [-6.067, 0.087, 12.022], [-3.934, 6.148, 11.842], [-1.978, 4.155, 15.1], [-3.907, 2.116, 14.247], [-8.217, 6.179, 14.256], [-6.068, 8.258, 14.247], [-4.094, 6.225, 15.262], [-6.067, 4.146, 14.244], [-1.938, 8.266, 14.973], [-8.015, 2.114, 15.247], [-3.952, 6.308, 18.188], [-5.975, 4.23, 18.16], [-1.893, 0.143, 18.039], [-8.022, 2.184, 18.175], [-1.98, 4.148, 18.201], [-4.095, 2.098, 17.179], [-8.044, 6.19, 17.183], [-6.106, 8.225, 18.341], [-3.061, 3.084, 21.147], [-5.112, 1.038, 21.147], [-9.213, 5.131, 21.147], [-7.162, 7.178, 21.147], [-5.624, 4.62, 21.147], [-7.675, 2.573, 21.147], [-3.574, 6.666, 21.147], [-9.726, 0.526, 21.147], [-4.086, 6.155, 24.08], [-6.137, 4.108, 24.08], [-2.036, 0.014, 24.08], [-8.188, 2.061, 24.08], [-2.548, 3.596, 24.08], [-4.599, 1.549, 24.08], [-8.7, 5.643, 24.08], [-6.65, 7.69, 24.08]]}, "notes_on_the_results": {"warnings": ["The first layer has been pulled out of shape. For 1 of its 8 Sn, the nearest atom of the film's other layers is 4.07 Å away, against 3.02 Å as it was laid. Parting the film just behind that layer wasn't calculated."]}, "run_times": ["search of a film's placings with PET-MAD (72 atoms): 153 s on 16 vCPUs (AMD EPYC).", "r²SCAN+rVV10 relaxation of a slab, 5 runs (32 to 72 atoms): 40 to 201 s each on 16 vCPUs (AMD EPYC).", "r²SCAN+rVV10 levels of a slab (72 atoms): 47 s on 16 vCPUs (AMD EPYC)."]}